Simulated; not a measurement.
{"formula": "CsGaS2", "space_group": "C2/c", "property": "lattice thermal conductivity", "of": {"temperature_K": 600}, "method": {"name": "the phonons' Boltzmann equation with three-phonon, four-phonon and isotope scattering, and wave-like tunnelling between branches, on forces from r²SCAN+rVV10", "program": "The DFT code, phono3py 4.13 and FourPhonon 1.3, with our own scripts for the force constants", "known_error": "In our tests near 300 K, some in PBEsol, crystals that were too anharmonic for this method or had imaginary modes came out at 0.3 to 4 times the measured value."}, "notes": ["Wavevectors q are in the reciprocal axes of the conventional cell. After ≡ comes the shortest equivalent one.", "The remaining notes are on the crystal's structure and ground state.", "A real form can lie above another if it is made at high pressure or temperature. DFT can also misrank two forms, as r²SCAN puts rutile above anatase, and hcp Co above bcc.", "The gap in r²SCAN+rVV10 is typically 20 to 30% too narrow, by our tests."], "caution": "Some of these results are doubtful; see the notes after them.", "structure": {"cell": {"a": 7.338, "b": 12.148, "c": 5.9, "beta": 113.45}, "sites": [["Cs", "4e", 0, 0.1443, 0.25], ["Ga", "4e", 0, 0.5033, 0.25], ["S", "8f", 0.1829, 0.3983, 0.0956]], "relaxed_in": "r²SCAN+rVV10", "starting_structure": "a measured one from the Crystallography Open Database"}, "values": {"conductivity_W_per_m_K": null}, "ground_state": {"method": "r²SCAN+rVV10", "program": "dft", "energy_above_hull_meV_per_atom": 26, "magnetic_order": "none"}, "notes_on_the_results": {"notes": ["The conductivity isn't settled, since in displacements as large as thermal motion's at 600 K the cubic forces are 30.1% of the harmonic ones, and we trust force constants of the lattice at rest only up to 30%. The fitted force constants give no imaginary phonon.", "Its phonons' widths are on average 8.6% of their frequencies, where we trust this perturbation theory only up to 8%. Without four-phonon scattering, whose calculated rates are unsure once they are so high, the mean width would be 5.4%. The solution itself came to 0.84 W/(m K), as a mean over directions. That and the figures below may be far off, and count as no values. In our tests, crystals that were too anharmonic mostly came out at 0.4 to 0.9 times their measured conductivities, but CuI at 4 times. The force constants were fitted to the forces in 178 randomly displaced supercells, with Born charges found by perturbation theory with r²SCAN.", "By direction, the solution came to 0.59 W/(m K) along a, 0.37 along b and 1.78 along c, and its principal values are 0.36, 0.37 and 1.78. The lowest lies along the normal to b and c.", "The heat capacity is 1.34 MJ/(m³ K). In displacements as large as classical thermal motion's, the cubic forces are 30% of the harmonic ones. The strongest bonds set that figure, which says little of a loosely held atom. Over all the modes, most of which carry little heat, the phonons' widths are on average 8.6% of their frequencies, and would be 5.4% without four-phonon scattering. Four-phonon collisions make 29% of the scattering of those that carry the heat.", "Half of the heat is carried by phonons below 111 cm⁻¹, and nine tenths below 213, in a spectrum that reaches 397 and whose widest gap runs from 221 to 283. Half is carried by free paths of over 4.6 nm, in modes that hold 3.9% of the heat capacity. Half is carried by phonons that are faster than 2.6 km/s, and half by those that live longer than 1.5 ps. These medians follow whichever modes still carry the heat, so more scattering can raise them. Those figures are of the mean over directions. In the worst one, half of the heat is carried by modes that hold 0.60% of the heat capacity, and the carriers' velocities have a median component that way of 1.2 km/s, and their lifetimes a median of 3.7 ps. In the best, those are 3.2%, 3.1 km/s and 1.4 ps.", "By frequency, in steps of 50 cm⁻¹ from zero, the shares of the heat are 34, 11, 20, 16, 10, 2 and 5%, with 2% above 350. By branch, counted from the lowest at each wavevector, the first 6 carry 14, 9, 10, 1, 1 and 2%, and the other 18 together 63%.", "These are the 8 modes with the largest shares of the heat on this mesh of 1,170 wavevectors, each with its number of equivalent wavevectors, its frequency, speed and lifetime, and their joint share: branch 3 at q = (0, 1/5, 1/13), ×4, 21 cm⁻¹, 3.5 km/s, 8.7 ps, 1.4%; branch 3 at q = (1/9, 0, 0), ×2, 13 cm⁻¹, 2.4 km/s, 27 ps, 1.2%; branch 3 at q = (0, 0, 1/13), ×2, 19 cm⁻¹, 4.0 km/s, 10 ps, 1.0%; branch 3 at q = (0, 1/5, 0), ×2, 15 cm⁻¹, 2.8 km/s, 13 ps, 0.8%; branch 3 at q = (1/9, 1/5, 0), ×4, 21 cm⁻¹, 2.6 km/s, 8.0 ps, 0.7%; branch 2 at q = (0, 1/5, 1/13), ×4, 15 cm⁻¹, 2.2 km/s, 11 ps, 0.7%; branch 3 at q = (1/9, 0, −1/13), ×2, 20 cm⁻¹, 3.8 km/s, 6.2 ps, 0.7%; branch 2 at q = (1/9, 1/5, −1/13), ×4, 16 cm⁻¹, 2.0 km/s, 11 ps, 0.6%. The modes nearest Γ also stand for the longer waves that the mesh misses, so their shares, and those of the lowest frequencies, depend on the mesh. The four-phonon rates are sampled at random, so the lifetime and share of a mode that is scattered mostly that way can be far off.", "It would be 41% higher without four-phonon scattering, 1% higher with one isotope of each element, and the same by relaxation times, which treat every collision as resisting the flow. Tunnelling between modes gives 15% of it, or 0.12 W/(m K), which is left out of the shares of the heat above. Our own correction for the longest sound waves, which phono3py's mesh samples poorly, gives 4% of the conductivity. In grains of 100 nm, whose walls scatter every phonon, it is 0.79 W/(m K), or 94% as much. That includes 0.12 W/(m K) of tunnelling, which was calculated again with the walls' scattering added to the modes' widths. Of the heat in those grains, tunnelling aside, half is carried below 120 cm⁻¹ and nine tenths below 218, and the lowest three branches carry 30%. With tunnelling, the conductivity within such a grain is 0.55 W/(m K) along a, 0.34 along b and 1.70 along c. Tunnelling isn't calculated again for the mean values without four-phonon scattering and with one isotope of each element, but is held at 0.12 W/(m K).", "By the fitted force constants, the lowest optical mode at Γ is 38 cm⁻¹, moving the atoms mostly along a, with 82% of its kinetic energy on Cs and 18% on S; and the lowest mode of the waves that double the cell, at the zone-boundary point q = (1, 0, 0) ≡ (0, 1, 0), is 19 cm⁻¹, with 41% of its kinetic energy on Cs, 31% on Ga and 29% on S. Under 40 cm⁻¹ the fit can be off by tens of cm⁻¹, and can hide a weak instability. A mode can be low because its atoms are heavy, so these shares needn't show which atom is held most loosely.", "At 600 K its phonons are strongly damped. Heat then also shifts their frequencies, which is left out, and can change the value by a third or more.", "A separate calculation of its harmonic spectrum, by frozen waves, found no imaginary mode at its own wavevectors.", "The remaining notes are on the crystal's structure and ground state.", "The crystal lies 26 meV per atom above another structure of this formula, one from OQMD in space group C2/c too but with its atoms arranged differently."]}, "run_times": {"this_property": ["Drawing of randomly displaced supercells: 2 s on 4 vCPUs (Intel Xeon).", "r²SCAN+rVV10 single point, 164 runs: from 4 s (24 atoms, 12 k-points) to 33 s (40 atoms, 16 k-points) on 16 vCPUs, summing to 25 min.", "r²SCAN+rVV10 single point, 18 runs (24 atoms): from 12 s (2×2×2 k-mesh) to 20 s (9 k-points) on 4 vCPUs (AMD EPYC), summing to 4.6 min.", "r²SCAN DFPT permittivity and Born charges with their ground state (8 atoms, 36 k-points, further k-points of its own for the field's response): 26 s on 4 vCPUs (Intel Xeon 6975P-C).", "phono3py and FourPhonon, phonon Boltzmann transport with three-phonon scattering and randomly sampled four-phonon processes, after a fit of force constants to given forces (8 atoms, 1,170 three-phonon q-points): 5.6 min on 16 vCPUs (AMD EPYC).", "Together these used 8.5 vCPU-hours."]}}